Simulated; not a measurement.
{"formula": "MgPaBr6", "space_group": "C2/m", "property": "refractive index and optical absorption", "method": {"name": "r²SCAN+rVV10 by independent particles, moved to HSE06's gap, without excitons, local fields, phonons or spin–orbit coupling", "program": "dft", "known_error": "We have no test on magnets, and in our tests on 54 other crystals with direct gaps over 1.2 eV, it missed the refractive index measured below the gap by 3% on average."}, "notes": ["Spin–orbit coupling, which is left out, splits a partly filled f shell, and may change the gap and this spectrum markedly.", "The onsets share the error of HSE06's gap. We have no test on such magnets, and in our tests on four magnetic dioxides of actinides HSE06 missed the measured gap by 0.3 eV on average.", "Coordinates of k are in the reciprocal axes of the conventional cell.", "The remaining notes are on the crystal's structure and ground state.", "Few compounds of Pa have been made, so a missing competing phase is likelier than usual.", "A partly filled 5f shell has several states in r²SCAN, and a calculation can end in one that is up to 0.1 eV per atom above the lowest, with another gap and another ranking of the magnetic orders.", "r²SCAN puts the filled 5f levels of protactinium too high and the empty ones too low, so the real gap may be much wider than r²SCAN's, as it was by 1.5 to 2 eV in our tests of three dioxides.", "With spin–orbit coupling a gap in r²SCAN+rVV10 is usually too narrow, so it needn't be nearer the real one than the gap without.", "r²SCAN+rVV10 can choose the wrong magnetic order, or give one to a crystal that really has none."], "caution": "Some of these results are doubtful; see the notes after them.", "values": {"refractive_index_at_long_wavelengths": 1.84, "electronic_permittivity": 3.37, "refractive_index_at_589_nm": 1.87, "refractive_index_at_589_nm_by_polarisation": {"along b": 1.83, "at 49° from c": 1.88, "at 31° from a": 1.89}, "birefringence_at_long_wavelengths": 0.053, "birefringence_at_589_nm": 0.06, "abbe_number": 36, "onset_of_direct_absorption_at_1_per_μm_eV": 4.56, "onset_above_band_gap_eV": 1.31, "onset_of_direct_absorption_at_10_per_μm_eV": 5.56, "direct_absorption_at_589_nm_per_μm": 0, "efficiency_of_an_ideal_solar_cell_0.5_μm_thick_by_direct_absorption_percent": 0.4}, "structure": {"cell": {"a": 6.769, "b": 11.709, "c": 6.768, "beta": 108.32}, "sites": [["Mg", "2a", 0, 0, 0], ["Pa", "2d", 0, 0.5, 0.5], ["Br", "4i", 0.2493, 0, 0.7549], ["Br", "8j", 0.2349, 0.1615, 0.2385]], "relaxed_in": "r²SCAN+rVV10", "starting_structure": "a calculated one from the Alexandria database"}, "ground_state": {"method": "r²SCAN+rVV10", "program": "dft", "energy_above_hull_meV_per_atom": 42, "magnetic_order": "ferromagnetic", "kind_of_order_is_decided_in_this_method": false}, "notes_on_the_results": {"notes": ["Every transition is moved up by 2.09 eV, which makes the least direct gap 3.25 eV, as in HSE06. That is also its band gap, to within 0.02 eV.", "The transition across r²SCAN+rVV10's least direct gap, at the zone-boundary point k = (0, 0, 0.5), is forbidden or nearly so: its Kane energy 2|p|²/m is under 0.01 eV. No transition at that point up to 3.0 eV higher has a mean Kane energy of 1 eV.", "Direct absorption that is under 1 per μm, but can still matter in a thick piece, begins at the least direct gap of 3.25 eV.", "Some polarisation reaches 1 per μm at 4.23 eV, and at 4.76 eV all of them do, a spread of 0.52 eV. The first polarisation lies at 33° from c and the last at 48° from c, 80° apart. In between, the strongest absorption falls back to 1.8 per μm, at 4.59 eV.", "Up to 10 eV, the mean ε₂, smoothed by 0.1 eV, has peaks of 0.30 at 4.9 eV, 2.0 at 6.1 eV and 4.7 at 7.8 eV.", "The shift exceeds the gap that it corrects, so the strength of the absorption near the edge is uncertain. Where that absorption is strong, the index is uncertain too, even at long wavelengths. In a magnet one shift for all transitions is crude, and those within an ion's own shell, which colour many such crystals, are missing. Local fields would lower the index and the absorption most for light polarised perpendicular to its layers. In our tests on four layered semiconductors, that index less the one within the layers was 0.2 to 0.6 too high, so a large birefringence may be half the real one, and a small one many times too small or of the wrong sign. With Pa, spin–orbit coupling could lower the edge by anything from almost nothing to about 1.2 eV, and no value from this spectrum is corrected for that. If p, d or f levels of Pa form a band edge, spin–orbit coupling mixes them, which can brighten a weak or forbidden transition, though not one that parity forbids, and can shrink the spread between polarisations. r²SCAN+rVV10 misplaces the f levels of Pa, so the transitions from or to them are unreliable.", "The remaining notes are on the crystal's structure and ground state.", "The ground state's moments on protactinium are the spins alone, without the orbital moments that spin–orbit coupling brings. The real moments on protactinium, and their order, may be quite different, or they may vanish.", "The magnetic order is undecided, since the lowest states are too close to rank with confidence.", "The gap depends on the order: in r²SCAN+rVV10 and on the same k-points, another state, with opposed spins and no net moment, has a gap that is 0.06 eV wider."]}, "run_times": {"this_property": ["HSE06 single point with band energies, 2 runs (8 atoms, 3×3×3 k-mesh, bands at 8 k-points, spin-polarised): 95 s to 1.8 min each on 16 vCPUs.", "PBEsol+U single point, 2 runs (8 atoms, 12 k-points, spin-polarised): 7 to 8 s each on 4 vCPUs (Intel Xeon).", "PBEsol+U search for the lowest filling of the orbitals (8 atoms, 12 k-points, spin-polarised, light settings): 13 s on 4 vCPUs (Intel Xeon).", "r²SCAN+rVV10 single point with independent-particle optics, 2 runs (8 atoms, 192 k-points, spin-polarised): 35 s (1 k-point for the optics, 26 empty bands) and 3.9 min (57 empty bands, k·p interpolation between the k-points) on 16 vCPUs (Intel Xeon).", "Together these used 2.1 vCPU-hours."]}}